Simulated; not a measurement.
{"formula": "Mn3Ni4Zn", "space_group": "R-3m", "property": "optical response and colour of a metal", "method": {"name": "r²SCAN", "program": "dft", "known_error": "In our tests on 21 metals, its reflectance near 633 nm missed the measured one by 4 percentage points in the median, but by 19 to 28 in copper, TiN and AuAl₂, and in an earlier test by 38 in VN."}, "notes": ["The spectrum is that of independent particles, without local fields or spin–orbit coupling. The free electrons' damping isn't calculated, but taken as 0.1 eV. The transitions between bands are smeared by 0.1 eV, and their lifetimes, which would smooth peaks and dips, are left out.", "A reflectance is a flat surface's at normal incidence, and the colour is that of its mirror reflection in daylight. They and ε are means over polarisations. The film is free-standing and has that mean ε, and the sunlight is AM1.5G. The sphere is far smaller than the wavelength, and a value for a range is a mean over photon energy. The dip is the lowest clear local minimum from 390 to 750 nm, and its place is only rough.", "These are the figures of the magnetic order that is given, and can change much with that order. The plasma energy and colour can be far off if the moments are false.", "The lowest plasmon is taken as the first energy at which ε₁ rises through zero with an ε₂ under 2, or under 5 if that zero is sharp. The strongest peak of energy loss can lie far higher. Over 8 eV ε₁ often grazes zero, so the plasmon can be many eV wide, and another zero could have counted. Its energy hasn't been tested against measurement.", "The remaining notes are on the crystal's structure and ground state.", "r²SCAN can give a metal moments that are too large, or that the real one lacks, and can choose the wrong order.", "r²SCAN's large moments on Mn made several metals' volumes over 5% too large in our tests."], "values": {"unscreened_plasma_energy_of_free_electrons_eV": 6.22, "least_unscreened_plasma_energy_over_polarisations_eV": 6.07, "polarisation_of_plasmon_and_onset": "none, as they are those of the mean ε", "lowest_plasmon_eV": 14.66, "interband_onset_eV": null, "reflectance_percent": {"450 nm": 41, "550 nm": 46, "633 nm": 53, "650 nm": 53}, "permittivity_at_633_nm": {"ε1": -3.1, "ε2": 14}, "dip_in_reflectance": {"wavelength_nm": 410, "reflectance_percent": 39}, "interband_ε2": {"0.5 eV": 11, "0.75 eV": 14, "1 eV": 17, "1.25 eV": 17, "1.5 eV": 17, "2 eV": 13, "3 eV": 11, "5 eV": 6.9}, "plasmonic_quality_−ε1/ε2_at_633_nm": 0.23, "colour_CIELAB": {"L*": 74, "a*": 2, "b*": 7, "C*": 7}, "sunlight_absorbed_by_an_opaque_piece_percent": 41, "daylight_through_a_10_nm_film_percent": 35, "width_of_hyperbolic_range_eV": 0.0, "absorption_of_a_small_sphere_in_water_um2_per_um3": {"400 to 700 nm": 20, "700 to 1350 nm": 7.1}, "mean_interband_ε2_from_800_to_2500_nm": 15}, "structure": {"cell": {"a": 4.097, "c": 20.12}, "sites": [["Mn", "3a", 0, 0, 0], ["Mn", "6c", 0, 0, 0.2485], ["Ni", "6c", 0, 0, 0.124], ["Ni", "6c", 0, 0, 0.3742], ["Zn", "3b", 0, 0, 0.5]], "relaxed_in": "r²SCAN", "starting_structure": "a calculated one from the Alexandria database"}, "ground_state": {"method": "r²SCAN", "program": "dft", "energy_above_hull_meV_per_atom": 4, "magnetic_order": "ferromagnetic"}, "notes_on_the_results": {"notes": ["The free electrons' plasma energy is 6.22 eV (6.3 across c and 6.1 along c). The mean ε₁ first rises through zero at 2.43 eV, but with an ε₂ of 12 that is too damped to count as a plasmon. The lowest zero that is sharp, or has little loss, is the plasmon at 14.66 eV.", "Up to 8 eV, the mean ε₂ of the transitions between bands has local peaks of 17 at 1.3 eV and 15 at 3.8 eV. It is already over 1 at 0.3 eV, the lowest energy that is looked at, so no onset is given. A clear window, in which it stays under 1 just above the plasmon, is looked for only where the plasmon lies under 5 eV.", "The absorption of a small sphere of it in water has no strong, clear peak between 0.5 and 5 eV, but rises to 78 μm² per μm³ by 5 eV. The sphere's plasmon needs ε₁ near −3.5 and a small ε₂.", "From 7.73 eV to 8 eV, the highest that is looked at, ε₁ is negative for one polarisation and positive for another, and that is the widest of several such stretches. But to count as hyperbolic it has to be larger in size than ε₂ in both, and no such range is 0.05 eV wide. Within that stretch it comes nearest at 7.99 eV, where ε is −0.39 + 4.0i across c and 0.53 + 4.1i along c."]}, "run_times": {"this_property": ["r²SCAN single point with independent-particle optics (8 atoms, 864 k-points, 141 bands, k·p interpolation between the k-points, spin-polarised): 7.6 min on 4 vCPUs (Intel Xeon)."]}}